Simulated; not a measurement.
{"formula": "SrMgGa2Al", "space_group": "I-4m2", "property": "orbital make-up of the electronic states", "method": {"name": "r²SCAN, with Löwdin's projections of the states", "program": "our DFT code", "known_error": "In our tests on 61 crystals, our DFT code and VASP agreed within 0.05 eV on a centre and 1 point on a share nine times in ten, but another choice of orbitals often changes a share by 10 to 60% of itself, and typically moves a centre by 0.1 eV, or by 0.3 for an early metal's d and 0.7 for a metal's p."}, "notes": ["Our DFT code projects the states on free atoms' orbitals, made orthogonal by Löwdin's method, and our own script averages over energy, so counts and shares are approximate.", "A shell's centre is the mean energy of the middle 80% of its filled states, over all its element's atoms, and its marks are the means around their 10% and 90% points. Its count includes its share of the bonds, so a formally empty shell has one too.", "Energies are from the Fermi level, and states are counted down to −17 eV. A shell may have gaps between its marks, so its centre is a mean and needn't be a level. Weight in a distant band can pull a mark far out, and the centre too.", "Densities of states are of both spins, and are converged to about 5%, except beside narrow peaks and in dips. Those at the Fermi level are averaged over about 0.1 eV, so beside a steep edge they take in its tail.", "The rest of the states lies in shells that aren't named, such as most elements' outer s, or in no orbital, as between the atoms. Most metals' empty p shells aren't projected on, so their neighbours' counts and shares take in part of that weight.", "The empty d shell of Sr is projected on for the shares, and not for the counts.", "The d shell of Sr is wide enough to take in part of the neighbours' states, so its weight at the Fermi level can be too high."], "structure": {"cell": {"a": 4.399, "c": 11.476}, "sites": [["Sr", "2a", 0, 0, 0], ["Mg", "2c", 0, 0.5, 0.25], ["Ga", "4e", 0, 0, 0.389], ["Al", "2d", 0, 0.5, 0.75]], "relaxed_in": "r²SCAN", "starting_structure": "a calculated one from the Alexandria database"}, "values": {"filled_shells": {"Ga 4s": {"electrons_per_atom": 1.2, "centre_eV": -6.65, "lower_mark_eV": -8.6, "upper_mark_eV": -2.7}, "Ga 4p": {"electrons_per_atom": 2.9, "centre_eV": -2.37, "lower_mark_eV": -5.9, "upper_mark_eV": -0.6}, "Al 3p": {"electrons_per_atom": 2.4, "centre_eV": -3.16, "lower_mark_eV": -7.4, "upper_mark_eV": -1.0}}, "states_at_the_fermi_level_per_eV_per_atom": 0.24, "mean_states_per_eV_per_atom_in_ranges_from_the_fermi_level": {"−1.5 to 0 eV": 0.42, "−0.3 to 0 eV": 0.23, "0 to 0.3 eV": 0.27, "0 to 1.5 eV": 0.33}, "shares_at_the_fermi_level_percent": {"Ga 4p": 54, "Sr 4d": 22, "Al 3p": 11, "Ga 4s": 4, "the rest": 9}, "states_at_the_fermi_level_per_eV_per_atom_of_its_element": {"Sr 4d": 0.27, "Ga 4s": 0.022, "Ga 4p": 0.32, "Al 3p": 0.13}}, "ground_state": {"method": "r²SCAN", "program": "our DFT code", "energy_above_hull_meV_per_atom": 0, "magnetic_order": "none"}, "notes_on_the_results": {"notes": ["Within 1.5 eV of the Fermi level the density of states, per eV and atom and averaged over about 0.1 eV, is highest (0.72) at −1.35 eV. It stays above half of that from −2.23 to −0.68 eV, which reaches beyond those 1.5 eV. Within 1.5 eV of the Fermi level it is lowest (0.23) at −0.15 eV."]}, "run_times": {"this_property": ["Our DFT code, r²SCAN single point with density of states, 2 runs (5 atoms, 9×9×9 k-mesh, 16×16×16 k-mesh for the density of states): 47 to 50 s each on 4 vCPUs (AMD EPYC).", "Of these, the runs added for the analysis of the shells (methods run: r²SCAN) used 3.1 vCPU-minutes.", "Of these, the runs added for the analysis of the Fermi level (methods run: r²SCAN) used 3.3 vCPU-minutes.", "A calculation may also rest on runs that weren't added for it."]}}